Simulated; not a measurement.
{"formula": "MnNi2", "space_group": "C2/m", "property": "orbital make-up of the electronic states", "method": {"name": "r²SCAN, with Löwdin's projections of the states", "program": "our DFT code", "known_error": "In our tests on 61 crystals, our DFT code and VASP agreed within 0.05 eV on a centre and 1 point on a share nine times in ten, but another choice of orbitals often changes a share by 10 to 60% of itself, and typically moves a centre by 0.1 eV, or by 0.3 for an early metal's d and 0.7 for a metal's p."}, "notes": ["Our DFT code projects the states on free atoms' orbitals, made orthogonal by Löwdin's method, and our own script averages over energy, so counts and shares are approximate.", "A shell's centre is the mean energy of the middle 80% of its filled states, over all its element's atoms, and its marks are the means around their 10% and 90% points. Its count includes its share of the bonds, so a formally empty shell has one too.", "Energies are from the Fermi level, and states are counted down to −12 eV. A shell may have gaps between its marks, so its centre is a mean and needn't be a level. Weight in a distant band can pull a mark far out, and the centre too.", "Densities of states are of both spins, and are converged to about 5%, except beside narrow peaks and in dips. Those at the Fermi level are averaged over about 0.1 eV, so beside a steep edge they take in its tail.", "The rest of the states lies in shells that aren't named, such as most elements' outer s, or in no orbital, as between the atoms. Most metals' empty p shells aren't projected on, so their neighbours' counts and shares take in part of that weight.", "The remaining notes are on the crystal's structure and ground state.", "r²SCAN can give a metal moments that are too large, or that the real one lacks, and can choose the wrong order.", "r²SCAN's large moments on Mn made several metals' volumes over 5% too large in our tests."], "values": {"filled_shells": {"Mn 3d": {"electrons_per_atom": 5.7, "centre_eV": -2.59, "lower_mark_eV": -4.6, "upper_mark_eV": -0.8}, "Ni 3d": {"electrons_per_atom": 8.8, "centre_eV": -2.16, "lower_mark_eV": -4.0, "upper_mark_eV": -0.8}}, "states_at_the_fermi_level_per_eV_per_atom": 0.47, "mean_states_per_eV_per_atom_in_ranges_from_the_fermi_level": {"−1.5 to 0 eV": 1.73, "−0.3 to 0 eV": 0.46, "0 to 0.3 eV": 0.58, "0 to 1.5 eV": 0.52}, "shares_at_the_fermi_level_percent": {"Ni 3d": 64, "Mn 3d": 16, "the rest": 20}, "states_at_the_fermi_level_per_eV_per_atom_of_its_element": {"Mn 3d": 0.23, "Ni 3d": 0.46}}, "structure": {"cell": {"a": 7.82, "b": 3.672, "c": 5.005, "beta": 105.25}, "sites": [["Mn", "4i", 0.3445, 0, 0.1798], ["Ni", "2a", 0, 0, 0], ["Ni", "2c", 0, 0, 0.5], ["Ni", "4i", 0.3267, 0, 0.6661]], "relaxed_in": "r²SCAN", "starting_structure": "a calculated one from the Alexandria database"}, "ground_state": {"method": "r²SCAN", "program": "our DFT code", "energy_above_hull_meV_per_atom": 54, "magnetic_order": "ferromagnetic"}, "notes_on_the_results": {"notes": ["Within 1.5 eV of the Fermi level the density of states, per eV and atom and averaged over about 0.1 eV, is highest (2.68) at −1.10 eV. Within 1.5 eV of the Fermi level it is lowest (0.33) at +0.80 eV."]}, "run_times": {"this_property": ["Our DFT code, r²SCAN single point with density of states (6 atoms, 968 k-points, 5,600-point k-mesh for the density of states, spin-polarised): 93 s on 16 vCPUs (AMD EPYC)."]}}